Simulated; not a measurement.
{"formula": "Sc8IrAg2", "space_group": "C2/m", "property": "relaxed structure and formation energy", "method": {"name": "r²SCAN", "program": "dft", "known_error": "On alloys and other crystals with few anions or none in our tests, it missed measured formation enthalpies by 0.05 eV per atom and volumes by 1.5% on average. Its competing phases and elements may have used any of our builds. Put on one zero, their energies agreed within 0.13 meV per atom in nine of ten, but about one magnetic run in fifty ended in another state."}, "notes": ["A learned potential took the relaxation's first steps, and DFT finished it. No distortion of lower symmetry was looked for, except any that an order of spins or orbitals brings, so the crystal may be unstable against one.", "The values with spin–orbit coupling rest on a further run, with no atom moved and the spins started along c. All the others leave it out.", "The hull is built from a list of measured and predicted phases of these elements, in the same method. Most of those were relaxed by a learned potential and then loosely by DFT, which in a few left the potential's cell as it was.", "In our tests the cohesive energies of 22 transition metals missed by 0.4 eV per atom on average, and a compound carries its elements' errors in proportion.", "The states at the Fermi level are averaged over about 0.1 eV.", "A label such as Sc1 counts that element's sites, in the structure's order.", "The formation energy is relative to hcp Sc (ferromagnetic in r²SCAN, unlike the real metal; the moments lower that metal by about 40 meV per Sc atom), fcc Ir and fcc Ag.", "Our list of phases has no other structure of this formula, so none was compared."], "caution": "Some of these results are doubtful; see the notes after them.", "values": {"formation_energy_eV_per_atom": -0.349, "energy_above_hull_meV_per_atom": 12, "cohesive_energy_eV_per_atom": 4.45, "band_gap_eV": 0.0, "states_at_fermi_level_per_eV_per_atom": 0.44, "unenhanced_sommerfeld_coefficient_mJ_per_K2_per_mol_of_atoms": 1.05, "density_g_per_cm3": 5.39, "volume_Å3_per_atom": 21.48, "magnetic_order": "ferromagnetic", "kind_of_order_is_decided_in_this_method": false, "net_moment_μB_per_formula_unit": 0.82, "formation_energy_with_spin_orbit_eV_per_atom": -0.349, "band_gap_with_spin_orbit_eV": 0.0, "states_at_fermi_level_with_spin_orbit_per_eV_per_atom": 0.45, "dimensions_of_bonding": 3, "is_polar": false, "nearest_neighbours_Å": {"Sc–Ir": 2.68, "Sc–Ag": 2.7}, "neighbours": {"Sc1": "1 Ir at 2.70 Å, 2 Ag at 3.05 Å and 8 Sc at 3.13 to 3.55 Å", "Sc2": "1 Ir at 2.68 Å, 3 Ag (1 at 2.71 and 2 at 3.03 Å) and 9 Sc at 3.15 to 3.64 Å", "Sc3": "3 Ag (1 at 2.70 and 2 at 3.12 Å) and 10 Sc at 3.15 to 3.60 Å", "Sc4": "1 Ag at 2.74 Å, 2 Ir at 2.88 Å and 8 Sc at 3.08 to 3.52 Å", "Ir": "8 Sc (2 at 2.68, 2 at 2.70 and 4 at 2.88 Å) [cube]", "Ag": "9 Sc at 2.70 to 3.12 Å"}, "lowest_mixture_of_other_formulas": [{"formula": "Sc2Ag", "space_group": "Fd-3m", "share_of_atoms": 0.545, "formation_energy_eV_per_atom": -0.195, "structure_is_from": "Alexandria"}, {"formula": "Sc11Ir4", "space_group": "Fm-3m", "share_of_atoms": 0.341, "formation_energy_eV_per_atom": -0.746, "structure_is_from": "the Materials Project"}, {"formula": "Sc", "share_of_atoms": 0.114}], "energy_above_that_mixture_meV_per_atom": 12}, "structure": {"cell": {"a": 16.027, "b": 4.864, "c": 6.421, "beta": 109.22}, "sites": [["Sc", "4i", 0.093, 0, 0.4358], ["Sc", "4i", 0.1616, 0, 0.9633], ["Sc", "4i", 0.305, 0, 0.7068], ["Sc", "4i", 0.4745, 0, 0.2113], ["Ir", "2a", 0, 0, 0], ["Ag", "4i", 0.3179, 0, 0.2978]], "relaxed_in": "r²SCAN", "before_relaxation": {"source": "a calculated one from the Alexandria database", "space_group": "C2/m", "cell": {"a": 16.054, "b": 4.855, "c": 6.488, "beta": 109.77}, "sites": [["Sc", "4i", 0.0943, 0, 0.4336], ["Sc", "4i", 0.1617, 0, 0.96], ["Sc", "4i", 0.3059, 0, 0.7102], ["Sc", "4i", 0.4747, 0, 0.2087], ["Ir", "2a", 0, 0, 0], ["Ag", "4i", 0.3184, 0, 0.3015]]}}, "notes_on_the_results": {"notes": ["The magnetic order is undecided, since the lowest states are too close to rank with confidence. DFT often gives a metal weak moments that the real one lacks, so this one's may not be real."]}, "run_times": {"relaxation_and_ground_state": ["The learned potential PET-MAD, first guess at the structure, which DFT may not use (11 atoms): 21 s on 4 vCPUs (AMD EPYC).", "r²SCAN single point, 2 runs (11 atoms): 13 s (144 k-points, light settings) and 21 s (48 k-points, spin-polarised) on 4 vCPUs (AMD EPYC).", "r²SCAN single point, 20 runs (spin-polarised): from 11 s (11 atoms, 192 k-points, light settings) to 4.9 min (44 atoms, 50 k-points, light settings) on 16 vCPUs (AMD EPYC), summing to 17 min.", "r²SCAN relaxation (11 atoms, 200 k-points, spin-polarised, 5 steps): 32 s on 16 vCPUs (AMD EPYC).", "r²SCAN single point with band energies (11 atoms, 432 k-points, bands at 278 k-points, spin-polarised): 46 s on 16 vCPUs (AMD EPYC).", "r²SCAN single point with density of states (11 atoms, 100 k-points, 800-point k-mesh for the density of states, spin-polarised): 25 s on 16 vCPUs (AMD EPYC).", "r²SCAN+SOC single point with density of states (11 atoms, 100 k-points, 800-point k-mesh for the density of states): 87 s on 16 vCPUs (AMD EPYC).", "Together these used 5.4 vCPU-hours."]}}